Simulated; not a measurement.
{"step": "Al(CH3)* → Al* + CH3*", "covered_by": "Al(CH3)*, 7 in the cell, or 7.7 a nm²", "face": "CoAl(110)", "about": "Part of a network of reactions for the thermal atomic layer deposition of CoAl on itself. The slab was cut from the crystal at rev-vdW-DF2's lattice (a = 2.839 Å), and is 6.2 Å thick, with its lowest 50% of atoms held and Al and Co outermost. It's the face that NiAl and RhAl have lowest in rev-vdW-DF2, and its surface energy is 5% above that of CoAl's own lowest, (210), at the middle of the film's range of chemical potentials. In rev-vdW-DF2's tests of this slab with Cl, CO and an adatom, a finer k-mesh than the energies' moved an energy of adsorption by up to 0.02 eV (0.8%), a wider cell (where the site was the same) by 0.006 eV (0.3%), and more held layers by 0.04 eV (1.9%), where the percentages are of those energies' mean size. The clean slab has no moment in rev-vdW-DF2, but r²SCAN+rVV10 has a magnetic state that is 41 meV an atom lower, which isn't used.", "method": "Plane-wave PAW DFT in our DFT code. rev-vdW-DF2 made the structures and vibrations, from starts that learned potentials proposed, and r²SCAN+rVV10, optB88-vdW and RPBE are single points on those structures. optB88-vdW is close kin to rev-vdW-DF2, so their agreement shows little. RPBE has no dispersion, so it binds large fragments too weakly, to the slab and to each other. A star marks what is adsorbed. Energies are electronic, with no zero-point energy unless they say so. PET-MAD ran with D3 dispersion. The slab is Al32Co32, with its lowest 32 atoms held, in a cell of 0.91 nm² by 25 Å, with a dipole correction. Its k-mesh is 2×2 shifted for structures and 3×3 shifted for energies, which are extrapolated from a Gaussian smearing of 0.2 eV. Each energy had a search for lower electronic states. rev-vdW-DF2's also tested for a magnet, and the other methods have spin only where it found one. In a bond or a structure the slab's atoms are marked (s) and the layer's (l), and z is from the slab's highest atom under the layer alone. Atoms count as bonded within 1.22 times the sum of their covalent radii plus 0.1 Å, and hollows of different stacking aren't told apart. Wavenumbers are with the slab held still, so by the reduced mass the stretch of a bond to one of its atoms is too low, by up to about half where that atom is much the lighter. The layer is held still too, so the stretch of a heavy atom's bond to one of its light atoms can be several times too low. The layer's copies are spectators, and whatever the equation names is added to them. Every structure has that same count, which stay whole on the slab but are arranged anew, and its energy is taken against the layer alone, as its own search arranged it, which needn't be the lowest way. What is added can squeeze the spectators into the rest of a small cell, which can cost more than on a wide face at this coverage. Only a metal atom that is added, bare or in a complex, may bond to spectators, and not if one of its ligands is their like. Any other bond to one counts as another species, and so as another step. Whether such a layer would form, or last at a process's temperature, isn't tested here. Each reactant and product is at its lowest found, in a cell of its own with the whole layer.", "the_layer_alone_in_rev-vdW-DF2": {"copies_by_their_bonds": {"Al to 2 Al and 2 Co": 7}, "contacts_of_bonding_length_between_copies": {"Al–Al": 6}}, "search": "The learned potential PET-MAD began 36 scans and 80 guesses with the bonds half made, tried tops in 144 further arrangements of the spectators, and refined the lowest. DFT tried 2 of its lowest paths, and a lower one may exist. Moves between sites, of the spectators too, are taken to be faster than the step.", "known_errors": ["Against 15 barriers of small molecules on Ru, Rh, Ir and NiAl, derived from measurements (three are those of functionals that match molecular beams, one of them RPBE), the mean absolute error was 0.41 eV (46% of the mean size) in rev-vdW-DF2, 0.50 (55%) in r²SCAN+rVV10, 0.35 (39%) in optB88-vdW and 0.16 (18%) in RPBE. On average rev-vdW-DF2 put the 7 from the gas 0.56 eV (77%) too low, the 5 splittings on the surface 0.29 eV (31%) too low and the 3 recombinations 0.28 eV (22%) too high. In rev-vdW-DF2, 29 differences between them of over 0.2 eV (0.87 on average) were 58% off, and 86% had the right sign. So rev-vdW-DF2 missed our pass mark (0.2 eV and 25%, with differences under 50% off and 85% right in sign). RPBE met it. Trends between faces are barely tested. No measured case had a halogen, a precursor or a large ligand, or was on Mo or a silicide.", "In all 26 whole reactions that were checked against tabulated enthalpies (of metal halides, carbonyls and RuO₄), all four methods put the way from the gaseous precursor to the film too far uphill, by a mean 1.6 to 1.9 eV a molecule (47% to 57% of the mean size). Their spread doesn't show this error, and how it's shared among the steps is unknown.", "That check is of clean faces. Among spectators only two values were checked, water's binding among O on Ru and CO's barrier to burning among O on Rh (with 0.44 of a layer, against the measured 0.5), and the mean absolute error was 0.18 eV (20% of the mean size) in rev-vdW-DF2, 0.33 (37%) in r²SCAN+rVV10, 0.18 (21%) in optB88-vdW and 0.27 (30%) in RPBE. These are too few for a pass.", "A lower arrangement may exist. A fragment that is no step's reactant has seldom had such a start.", "Of 161 random states and tops on covered faces, a search twice as long from another seed found one lower by over 0.1 eV for 29 (18%), by 1.12 eV at most, and only a higher one for 25. It found one for 1 of the 2 that had none.", "In 14 random cases with no spin in the narrower cells, VASP's r²SCAN+rVV10 gave the saddles' heights over their two ends within 0.008 eV of this program's on average (1.0% of their mean size), and 0.04 eV at worst."], "outcome": "On the lowest proposed path DFT found no saddle, and its products relaxed straight back to the reactants. The path may rise further, so the barrier is a lower bound for it. The top is no stationary point: DFT relaxed it with its reacting coordinates held where PET-MAD's path was highest, and with springs on any other bond within the adsorbate that was about to part.", "top_above_the_reactants_eV": {"covered": {"r²SCAN+rVV10": 2.77, "optB88-vdW": 2.4, "RPBE": 1.99}, "clean": {"rev-vdW-DF2": 1.29, "r²SCAN+rVV10": 1.38, "optB88-vdW": 1.37, "RPBE": 1.66}}, "top_above_the_products_eV": {"covered": {"optB88-vdW": 0.3, "RPBE": -0.08}, "clean": {"rev-vdW-DF2": 0.76, "r²SCAN+rVV10": 0.88, "optB88-vdW": 0.72, "RPBE": 0.7}}, "reaction_energy_eV": {"covered": {"rev-vdW-DF2": 1.93, "r²SCAN+rVV10": 2.2, "optB88-vdW": 2.1, "RPBE": 2.08, "range": "0.27 eV, 13% of their mean size (0.27 eV without RPBE)", "signs": "agree"}, "clean": {"rev-vdW-DF2": 0.53, "r²SCAN+rVV10": 0.5, "optB88-vdW": 0.64, "RPBE": 0.96}}, "rates": {"about": "By transition-state theory, at kT/h over the highest in free energy of the top and the two sides, with no tunnelling, diffusion or count of equivalent paths. Where two fragments meet, a constant is per site, and is to be multiplied by both coverages. The adsorbate's atoms vibrate harmonically on a rigid slab, with imaginary modes and those under 50 cm⁻¹ raised to that, which understates the entropy of what is loosely bound. They leave out the layer's own vibrations and the entropy of its arrangements.", "°C": [200, 300, 400], "forward": {"rev-vdW-DF2_zero_point_change_to_the_top_eV": -0.11, "rev-vdW-DF2_prefactor_over_the_top_at_300_°C_per_s": "1.2e+14", "log10_rate_constant_per_s": {"rev-vdW-DF2": [-10.8, -6.4, -3.2], "r²SCAN+rVV10": [-14.4, -9.3, -5.7], "optB88-vdW": [-10.5, -6.1, -3.0], "RPBE": [-8.2, -4.4, -1.7], "range": [6.2, 4.9, 4.0], "range_without_RPBE": [3.9, 3.2, 2.7]}}, "backward": {"rev-vdW-DF2_zero_point_change_to_the_top_eV": -0.03, "rev-vdW-DF2_prefactor_over_the_top_at_300_°C_per_s": "9.1e+13", "log10_rate_constant_per_s": {"rev-vdW-DF2": [8.9, 9.9, 10.6], "r²SCAN+rVV10": [8.2, 9.3, 10.1], "optB88-vdW": [11.0, 11.6, 12.1], "RPBE": [13.0, 13.1, 13.1], "range": [4.8, 3.8, 3.0], "range_without_RPBE": [2.8, 2.3, 2.0]}}}, "in_rev-vdW-DF2": {"apart": {"Al(CH3)*": "Al to 2 Al and 2 Co; Al to a spectator's Al (×2)", "Al*": "Al to 1 Al and 2 Co; Al to a spectator's Al (×3)", "CH3*": "C to 2 Co; H to 1 Co"}, "along_the_path": {"before": {"parting_Al1–C2_Å": 1.99, "bonded": "Al to 2 Al and 2 Co; Al to a spectator's Al (×2)"}, "top": {"eV_against_the_top_on_the_structures_mesh": 0.0, "parting_Al1–C2_Å": 3.82, "bonded": "Al to 2 Al and 2 Co; Al to a spectator's Al (×2)"}}, "at_the_top": {"bonds_to_the_slab_Å": {"Al1–Co(s)": [2.35, 2.35], "Al1–Al(s)": [2.68, 2.92]}, "own_bonds_Å": {"C2–H3": 1.09, "C2–H4": 1.09, "C2–H5": 1.09}, "bader_charge_e": 0.8, "bader_charges_e": {"Al1": 0.88, "C2": -0.17, "H3": 0.03, "H4": 0.03, "H5": 0.03}, "work_function_eV": {"the_layer_alone": 4.14, "with_it": 4.27}, "moment_of_the_cell_μB": 1.19, "wavenumbers_cm-1": "128i 98 120 132 151 269 276 303 307 638 1358 1361 3022 3191 3194", "to_the_nearest_spectators_Å": ["Al1–Al(l) 2.81", "Al1–Al(l) 2.81", "H4–H(l) 2.22", "H5–H(l) 2.23"], "structure_Å": "Al1 0.00 0.00 1.79; C2 0.68 -0.48 5.52; H3 -0.20 0.13 5.69; H4 1.66 -0.02 5.61; H5 0.59 -1.56 5.61; Al(s) -1.79 1.27 -0.14; Al(s) 1.50 -1.06 -0.16; Co(s) -0.99 -1.04 -0.07; Co(s) 0.65 1.28 -0.07; Al(l) -1.90 -2.07 1.87; Al(l) 1.31 2.48 1.87; H(l) 2.99 0.19 3.84; H(l) 0.82 -2.88 3.84"}}, "notes": ["Where a top lies below the reactants or the products, the barrier is only the rise to the higher of those."], "doubts": ["Some of these results are doubtful; see the notes after them."], "notes_on_the_results": {"doubts": ["The top has a moment, but r²SCAN+rVV10 would make the whole slab a magnet. So that method ran without spin, and its energy includes rev-vdW-DF2's change with spin, of -0.10 eV.", "The top has a moment in RPBE that differs from rev-vdW-DF2's by over 2 μB, so that energy may include the slab's own magnetism.", "Another path has a saddle in rev-vdW-DF2, at +1.45 eV from this top."]}, "run_times": ["a search for a fragment's layers with the learned potential PET-MAD (119 atoms): 3,109 s on 16 vCPUs (AMD EPYC).", "anneals by molecular dynamics, and relaxations with a learned potential, and not DFT (99 atoms): 102 s on one shared H100.", "relaxations with a learned potential, and not DFT (99 atoms): 2 s on one shared H100.", "rev-vdW-DF2 relaxation of a slab in our DFT code, 3 runs (99 atoms): 83 to 166 s each on 16 vCPUs (AMD EPYC).", "rev-vdW-DF2 single point on a slab in our DFT code, with a search for lower electronic states, 5 runs (99 to 104 atoms): 28 to 1,372 s each on 16 vCPUs (AMD EPYC, Intel Xeon).", "a search for a fragment's poses with the learned potential PET-MAD (69 atoms): 191 s on 16 vCPUs (AMD EPYC).", "a search for a step's saddles with the learned potential PET-MAD, 2 runs (69 to 104 atoms): 562 to 4,794 s each on 16 vCPUs (AMD EPYC, Intel Xeon).", "a search for a fragment's poses among spectators with the learned potential PET-MAD (104 atoms): 387 s on 16 vCPUs (AMD EPYC).", "rev-vdW-DF2 search for a saddle and its ends in our DFT code, with the learned potential PET-MAD choosing the steps, 2 runs (104 atoms): 522 to 1,585 s each on 16 vCPUs (AMD EPYC, Intel Xeon).", "r²SCAN+rVV10 single point on a slab in our DFT code, with a search for lower electronic states, 3 runs (99 to 104 atoms): 118 to 177 s each on 16 vCPUs (AMD EPYC, Intel Xeon).", "optB88-vdW single point on a slab in our DFT code, with a search for lower electronic states (99 atoms): 41 s on 16 vCPUs (AMD EPYC).", "RPBE single point on a slab in our DFT code, with a search for lower electronic states (99 atoms): 25 s on 16 vCPUs (AMD EPYC).", "optB88-vdW single point on a slab in our DFT code, with a search for lower electronic states, 2 runs (104 atoms): 184 to 504 s each on 32 vCPUs (AMD EPYC).", "RPBE single point on a slab in our DFT code, with a search for lower electronic states, 2 runs (104 atoms): 128 to 306 s each on 32 vCPUs (AMD EPYC, Intel Xeon).", "rev-vdW-DF2 force constants of an adsorbate by finite differences in our DFT code, 2 runs (104 atoms): 451 to 622 s each on 16 vCPUs (AMD EPYC, Intel Xeon).", "rev-vdW-DF2 single point on a slab in our DFT code, with a search for lower electronic states (104 atoms): 855 s on 32 vCPUs (Intel Xeon)."]}